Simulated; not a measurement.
{"formula": "InNbO4", "space_group": "P2/c", "property": "point defect", "of": {"defect": "V on Nb's site"}, "method": {"name": "r²SCAN supercell at one k-point, searched from several starting structures in PBEsol, relaxed in VASP, given its energies by single points in our DFT code, corrected for its size, and set against HSE06's band edges, with VASP's changes of energy in a larger supercell of 240 atoms", "program": "VASP 6.6.1 for the supercells' structures, with our DFT code for their energies, our DFT code for the band edges and the permittivity, and pydefect 0.10.1 for the correction", "known_error": "Twenty-nine levels of Ti to Cu, nearly all in tetrahedral semiconductors, were 0.2 eV from measured ones on average, but both in gaps of over 3.5 eV were 0.8 too high; formation energies were 0.5 eV off for Schottky and Frenkel pairs, nearly all in halides, and a like calculation of neutral oxygen vacancies was 0.8 eV off; those tests had no larger supercell. All those tests but the oxygen vacancies' had VASP's energies for the supercells, and not our DFT code's. The cells weren't relaxed again in our DFT code, which would usually change the energies only slightly. A capture's relaxation and emission peak are more sensitive to that."}, "notes": ["Charges from +4 to −2 were calculated, in a supercell of 96 atoms whose images lie 11.3 Å apart. There, at one mean-value k-point, away from Γ, VASP relaxed 56 defect structures with PBEsol, and then, with r²SCAN, the best at each charge that the defect held. A relaxation stops, often at its first step in the second functional, once it is predicted to gain under 4 meV more in the first or 8 meV in the second, and that gain is counted. One that runs out of steps may have up to 50 meV left. The size correction (after Kumagai and Oba) uses a static permittivity of 16 to 26 by axis.", "Where V has a partly filled d or f shell, its levels are less sure, since r²SCAN misplaces such a shell.", "The remaining notes are on the crystal's structure and ground state.", "In a wide-gap oxide of Ti, V, Nb, Ta, Mo or W, the gap in r²SCAN is typically 0 to 15% below the measured edge of absorption, by our tests."], "caution": "Some of these results are doubtful; see the notes after them.", "structure": {"cell": {"a": 4.858, "b": 5.798, "c": 5.153, "beta": 91.02}, "sites": [["In", "2e", 0, 0.1811, 0.25], ["Nb", "2f", 0.5, 0.6782, 0.25], ["O", "4g", 0.2403, 0.1188, 0.5985], ["O", "4g", 0.2851, 0.3974, 0.0615]], "relaxed_in": "r²SCAN", "starting_structure": "a measured one from the Crystallography Open Database"}, "values": {"host_band_gap_eV": 4.8, "stable_charges": [4, 3, 2, 0, -1, -2], "transition_levels": [{"charges": "+4/+3", "above_valence_band_eV": 0.5, "below_conduction_band_eV": 4.3}, {"charges": "+3/+2", "above_valence_band_eV": 0.58, "below_conduction_band_eV": 4.22}, {"charges": "+2/0", "above_valence_band_eV": 0.96, "below_conduction_band_eV": 3.84}, {"charges": "0/-1", "above_valence_band_eV": 3.37, "below_conduction_band_eV": 1.44}, {"charges": "-1/-2", "above_valence_band_eV": 4.11, "below_conduction_band_eV": 0.7}], "formation_energy_with_fermi_level_at_valence_band_top_eV": {"+4": -2.49, "+3": -1.99, "+2": -1.41, "0": 0.51, "-1": 3.88, "-2": 7.98}, "formation_energy_with_fermi_level_in_mid_gap_eV": 0.51, "growth_for_these_energies": {"favours_the_defect": "most", "chemical_potentials_from_elements_at_0_K_eV": {"V": -6.31, "Nb": -7.68}, "in_equilibrium_with": ["solid InVO₄ from the Materials Project"]}, "unpaired_electrons": {"+4": 0, "+3": 1, "+2": 0, "0": 0, "-1": 1, "-2": 2}, "capture_of_a_carrier": {"charge_before": -1, "captures": "hole", "zero_phonon_line_eV": 3.37, "relaxation_energy_eV": 0.81, "mean_phonon_energy_meV": 77, "huang_rhys_factor": 10.5, "classical_barrier_to_nonradiative_capture_eV": 2.02, "emission_peak_if_radiative_eV": 2.56, "emission_width_at_300_K_eV": 0.62}}, "ground_state": {"method": "r²SCAN", "program": "our DFT code", "energy_above_hull_meV_per_atom": 0, "magnetic_order": "none"}, "notes_on_the_results": {"notes": ["Aligned by the mean electrostatic potential, HSE06's valence-band top lies 0.73 eV below r²SCAN's, and its conduction-band bottom 0.35 eV above r²SCAN's, whose gap is 3.73 eV with the supercell's settings. Unless it is said below, a deep level stays put while those edges move, so its depth changes by that edge's shift.", "The formation energies and levels are from single points in our DFT code with r²SCAN, at the same k-point, on the structures that VASP relaxed: the perfect cell's and the defect's at charges of +4, +3, +2, +1, 0, −1 and −2, and also as the trapped hole distorts it. The elements' energies are our DFT code's too, as the chemical potentials are. The structures, the spins, the orbitals that decide which states count, the changes in the larger supercell and the relaxation that follows a capture are VASP's. So are r²SCAN's own gap and band edges above, and the energy by which the perfect crystal traps a carrier, which therefore compares only roughly with the energies here.", "With r²SCAN, VASP also relaxed the states that are stable or nearly so in a larger supercell, of 240 atoms whose images lie 15.5 Å apart, and corrected them likewise. That changed their energies by −0.12 eV at +4, −0.07 eV at +3, −0.04 eV at +2, −0.02 eV at +1, −0.01 eV at +1 with the hole trapped, −0.02 eV at 0, −0.02 eV at −1 and −0.02 eV at −2. The results include those changes, while the structures, the relaxation that follows a capture and any other state's energy are the first cell's. Counting from the valence-band top, the first cell alone gave (+4/+3) at 0.45 eV; (+3/+2) at 0.55 eV; (+2/0) at 0.95 eV; (0/−1) at 3.37 eV; (−1/−2) at 4.11 eV.", "The level (+2/0) takes more than one electron at once (negative U), and there the charge +1 lies 0.18 eV higher with its hole self-trapped (and its self-interaction taken out).", "At a charge of 0, it has 6 O at 1.76 to 2.12 Å, where Nb had 6 O at 1.88 to 2.16 Å. At a charge of −1, with one unpaired electron and 87% of the atoms' spin on one V, it has 6 O at 1.84 to 2.12 Å, where Nb had 6 O at 1.88 to 2.16 Å. At a charge of +2, it has 6 O at 1.69 to 2.24 Å, where Nb had 6 O at 1.88 to 2.16 Å, and lies 0.4 Å off the site, and one O atom has moved 1.2 Å off its site, and two O have formed a bond of 1.48 Å. At a charge of −2, with two unpaired electrons and 87% of the atoms' spin on one V, it has 6 O at 1.93 to 2.12 Å, where Nb had 6 O at 1.88 to 2.16 Å. At a charge of +3, with one unpaired electron and 75% of the atoms' spin on two O, it has 6 O at 1.67 to 2.26 Å, where Nb had 6 O at 1.88 to 2.16 Å, and lies 0.5 Å off the site, and one O atom has moved 1.3 Å off its site, and two O have formed a bond of 1.45 Å.", "At a charge of −1 the defect can capture a hole from the valence-band top, which frees 3.37 eV. The atoms then move, by 1.5 amu^½ Å in mass-weighted distance, and give 0.81 eV to phonons, so the emission peaks at 2.56 eV. Of that relaxation, 0.29 eV is the correction for the cell's size, mostly for the ions' polarisation beyond it. The motion and its forces are only those within the cell. By the forces that set off that motion, the phonons' mean energy is 77 meV, and so the Huang–Rhys factor is 11. That makes the band 0.59 eV wide at half its height in the cold, and 0.62 eV at 300 K. The two states' parabolas cross 2.0 eV up, which is the classical barrier to capture without light. Any error in HSE06's gap passes into these energies. Stiff modes rule the phonons' mean energy, so the Huang–Rhys factor is a lower bound. This isn't the light of a transition within V's own d or f shells, which wasn't calculated. The hole is taken from its band's edge, though by this method it first traps itself in this crystal, by 0.57 eV, which would lower the zero-phonon line by as much. In our tests in GaN, this method's emission peaks were 0.15 to 0.9 eV too low.", "With the Fermi level at the valence-band top, the formation energy is −0.27 eV at a charge of +1. By these runs that charge is never stable.", "O₂ is taken as no richer than at 1000 K and 1 bar, and all else is at 0 K. With the Fermi level less than 0.71 eV above the valence-band top, or less than 0.93 eV below the conduction-band bottom, its energy is below zero, so it would form until it had pushed the Fermi level back.", "The level (+4/+3) lies inside r²SCAN's own valence band, and would leave the gap if it moved with that edge to HSE06's. The level (+3/+2) lies inside r²SCAN's own valence band, and would leave the gap if it moved with that edge to HSE06's. By this method, but for the move of the valence-band top to HSE06's, the last hole at a charge of +4, +3 and +2 is bound hardly more deeply, if at all, than one that traps itself in the perfect crystal, which gains 0.57 eV with its self-interaction avoided. So it may belong or pass to the host, and those charges may not be stable. The charge +3 is stable by only 0.04 eV, which is within this method's error, so it may not be stable at all. Its structure at a charge of +4 isn't described here, and may differ by bonds that are broken or made. An electron that might trap itself beside it wasn't sought. This V has no valence electron left to give once the defect's charge is 0, so at +2 the further holes are on the host's atoms. Only the nearest neighbours are listed, so longer bonds may be left out. In such a compound of Nb, HSE06's gap may be too wide as well as too narrow, and the levels' depths err with it. The edges' error also passes into the formation energies of charged states, and of those with a shallow or localised carrier."]}, "run_times": {"this_property": ["Our DFT code, r²SCAN single point, 10 runs: from 4 s (12 atoms, 72 k-points) to 5.8 min (96 atoms, 1 k-point, spin-polarised, charged cell) on 4 vCPUs, summing to 23 min.", "Our DFT code, HSE06 single point with band energies (12 atoms, 36 k-points, bands at 12 k-points): 70 s on 16 vCPUs (AMD EPYC).", "Our DFT code, r²SCAN single point with band energies, 2 runs (12 atoms, 128 k-points): 10 s (bands at 4 k-points) and 17 s (bands at 18 k-points) on 4 vCPUs.", "Our DFT code, r²SCAN DFPT Γ-point phonons, permittivity and Born charges with their ground state (12 atoms, 72 k-points, further k-points of its own for the field's response): 79 s on 4 vCPUs (Intel Xeon Platinum 8375C).", "pydefect, finite-size charge corrections, 72 runs: 2 to 8 s each on 4 vCPUs, summing to 3.5 min.", "Its runs, timed or not, include those on the perfect crystal, and any on an element, but not those behind its hull of competing phases."]}}